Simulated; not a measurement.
{"formula": "CuSiO3·H2O", "space_group": "R-3", "property": "relaxed structure and ground state", "method": {"name": "vdW-DF-cx", "program": "VASP 6.6.1", "in_general": "The crystal is relaxed with density functional theory in VASP, a plane-wave PAW code, using vdW-DF-cx, a nonlocal van der Waals functional, with spin. DFT starts from a learned potential's guess (PET-MAD or PET-OMat) where that lies near the starting structure, and from the starting structure too where the guess goes far. A few collinear magnetic orders are tried wherever a moment survives, and the relaxation keeps the starting symmetry unless such an order lowers it. All this is at 0 K, for perfectly ordered crystals, without zero-point energy, spin–orbit coupling or a Hubbard U. VASP gives the energies, forces and stresses, and our own optimiser moves the atoms and the cell, with the stress corrected for the finite cutoff."}, "structure": {"cell": {"a": 14.615, "c": 7.771}, "sites": [["Cu", "18f", 0.0025, 0.4051, 0.4341], ["H", "18f", 0.0276, 0.1516, 0.9604], ["H", "18f", 0.0613, 0.8874, 0.1916], ["Si", "18f", 0.0421, 0.8244, 0.5417], ["O", "18f", 0.0212, 0.7192, 0.4346], ["O", "18f", 0.0461, 0.8649, 0.0702], ["O", "18f", 0.0655, 0.5574, 0.3836], ["O", "18f", 0.0714, 0.1805, 0.4147]], "relaxed_in": "vdW-DF-cx", "starting_structure": "a measured one from the Crystallography Open Database", "before_relaxation": {"space_group": "R-3", "cell": {"a": 14.566, "c": 7.778}, "sites": [["Cu", "18f", 0.0039, 0.4065, 0.437], ["H", "18f", 0.04, 0.146, 0.941], ["H", "18f", 0.053, 0.891, 0.18], ["Si", "18f", 0.0418, 0.8244, 0.5413], ["O", "18f", 0.0188, 0.7193, 0.4359], ["O", "18f", 0.0398, 0.8578, 0.0785], ["O", "18f", 0.0656, 0.5588, 0.3806], ["O", "18f", 0.0715, 0.1809, 0.4173]]}}, "values": {"volume_Å3_per_atom": 9.98, "density_g_per_cm3": 3.28, "formation_energy_eV_per_atom": -1.561, "band_gap_eV": 0.74, "least_direct_gap_eV": 0.78, "magnetic_order": "antiferromagnetic", "net_spin_moment_μB_per_formula_unit": 0.0, "largest_atomic_spin_moment_μB": 0.6}, "measured": ["Measured at an unlisted temperature: a = 14.566 Å and c = 7.778 Å (Ribbe et al., American Mineralogist 62, 807, 1977; COD 9000576). The relaxed volume is 0.6% larger. In the measured cell, the relaxed fractional coordinates put every atom but H within 0.12 Å of its measured place, and every H within 0.28 Å. A measured place of H is often rough, above all where it was found with X-rays, which hardly see H and put it too near the atom that it is bonded to."], "notes_on_the_results": {"notes": ["Relaxed CuSiO₃·H₂O: space group R-3, 48 atoms in the primitive cell, 9.98 Å³ per atom, 3.28 g/cm³", "Neighbours: Cu has 5 O (4 at 1.94 to 1.98 and 1 at 2.48 Å) [1 more O at 2.79 Å]. H1 has 1 O at 1.01 Å, and faces 1 O at 1.64 Å (O–H···O 162°). H2 has 1 O at 0.99 Å, and faces 1 O at 1.85 Å (O–H···O 171°). Si has 4 O (1 at 1.62, 1 at 1.64 and 2 at 1.66 Å) [SiO₄ tetrahedron, angles 106 to 113°]. O1 and O3 have 1 Si at 1.62 to 1.64 Å and 2 Cu at 1.94 to 1.98 Å. O2 has 2 H at 0.99 and 1.01 Å (110° apart) and 1 Cu at 2.48 Å. O4 has 2 Si at 1.66 Å (129° apart). The shortest Cu–Cu distance is 2.99 Å, Si–Si 2.99 Å and Cu–Si 3.09 Å.", "DFT ends in this structure both from the starting structure and from a learned potential's guess.", "Formation energy: −1.561 eV per atom, from fcc Cu (space group Fm-3m), H₂ molecules, Si (space group Fd-3m) and O₂ molecules.", "Magnetism: antiferromagnetic, with no net moment. Spins are opposed in all of the Cu–Cu pairs at 2.99 Å and in 2/3 at 3.15 Å. The spins form alternating (110) layers, 1.4 to 2.8 Å apart. The moments within atomic spheres, whose radii are about 0.4 of each atom's shortest bond and so grow with it, are Cu ±0.59; O1 ±0.13 and 0.00 μB. A doubled cell would be over our limit of 80 atoms, so spins that are one cell apart were parallel in every start.", "This is the lowest state found from five collinear starts. On the structure relaxed from parallel spins, rougher runs with fewer k-points give the states these energies in meV per Cu, by the share of Cu–Cu pairs that are opposed: this order (all at 2.97 Å and 2/3 at 3.15 Å), −22; none at 2.97 Å and 2/3 at 3.15 Å, −13.8; all at 2.97 Å and none at 3.15 Å, −9.7; parallel, 0. With each relaxed and with the full k-points, this state lies 24 meV per Cu below parallel spins. The list leaves out the state without moments, which lies at +108.", "This order shifts atoms by up to 0.02 Å, which is averaged out in the structure above. Before that averaging, 1/3 of Cu has 5 O (4 at 1.95 to 1.98 and 1 at 2.46 Å) and 2/3 has 5 O (4 at 1.95 to 1.98 and 1 at 2.49 Å).", "Band gap (vdW-DF-cx): 0.74 eV, indirect, from the zone-boundary point k = (0.5, 0, 0.5) to the zone-boundary point k = (0.5, 0.5, 0). The least direct gap is 0.78 eV, at the zone-boundary point k = (0.5, 0, 0.5). Here k is in the reciprocal axes of the conventional cell."]}, "run_times": {"this_calculation": ["The learned potential PET-MAD, first guess at the structure, which DFT may not use (48 atoms): 19 s on 4 vCPUs (Intel Xeon).", "VASP, vdW-DF-cx single point, 9 runs (48 atoms): from 97 s (3×3×3 k-mesh, light settings) to 11 min (40 k-points, spin-polarised) on 32 vCPUs, summing to 45 min.", "The learned potential PET-OMat, finite-difference Hessian to precondition DFT's relaxation, 5 runs (48 atoms): 14 to 31 s each on 4 vCPUs (AMD EPYC), summing to 1.9 min.", "VASP, vdW-DF-cx relaxation, 5 runs (48 atoms, spin-polarised): from 25 min (3×3×3 k-mesh, 5 steps) to 51 min (3×3×3 k-mesh, 11 steps) on 32 vCPUs (AMD EPYC), summing to 2.9 h.", "VASP, vdW-DF-cx single point with band energies (48 atoms, 48 k-points, bands at 205 k-points, spin-polarised): 73 min on 32 vCPUs (AMD EPYC).", "Together these used 155 vCPU-hours."]}}